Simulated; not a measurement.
{"property": "core-level binding energies and their shifts (XPS)", "surface": "bare anatase TiO₂(101)", "species": "GaEt3 (triethylgallium), adsorbed whole. Its Ga is bonded to 1 O of the surface.", "structure_from": "r²SCAN+rVV10 in our DFT code relaxed it, after a search with a learned potential. It's the lowest structure found in which the adsorbate stays whole, and its reactions, which may lead lower, weren't searched for. In that functional it lies at -1.44 eV from the clean slab and the free adsorbate.", "series": ["Core levels after adsorption of compounds of Ga on bare anatase TiO₂(101), changing the ligands", "Core levels after adsorption of GaEt3 on bare oxides, changing the oxide"], "slab": "The slab was cut from the bulk crystal, with 4 corrugated layers, of which the lowest is held. Its back is bare and relaxed. Here its cell has 96 O, 48 Ti, Ga, 6 C and 15 H in all, on 1.16 nm², which makes 0.86 of the added species per nm².", "definition": "A binding energy is the energy that takes one electron out of that atom's core shell, with the other electrons relaxed and the nuclei held, as in the main line of an X-ray photoelectron spectrum (XPS). It counts from the clean face's vacuum level, with the substrate's own lines held where they are on the clean face, as spectra are aligned in practice. A measured spectrum counts from the sample's Fermi level, and so lies several eV lower, so it's the distances between the lines here, the substrate's included, that compare with one. A shift is this line less the other, so that a positive one is a higher binding energy. Its initial-state part is the change in the depth of the shell's Kohn–Sham level without a hole, and its final-state part is the rest, which is negative where the hole is better screened. Satellites, multiplets and vibrations are left out.", "method": "Plane-wave PAW DFT in VASP 6.6.1, in r²SCAN, HSE06 and PBEsol, all on that one structure, with a cutoff of 450 eV, real-space projectors, Gaussian smearing of 0.05 eV, the Γ point, and the Coulomb kernel cut off across the vacuum. The PAW files are O, Ti_sv, Ga_d, C and H. Each energy is the difference of two self-consistent total energies, with and without the hole (ΔSCF). The hole is spherical and has no spin, and the rest of the core is frozen. The runs have no spin. The electron leaves the slab. Our own classical correction turns the thin slab, with a hole in every cell, into a thick solid with one hole. It treats the hole as a charge in a layered dielectric (after Komsa and Pasquarello, Phys. Rev. Lett. 110, 095505, 2013), whose permittivity is the slab's own answer to a field in r²SCAN. With a hole the bands' fillings are held, with few or no empty bands, so VASP's warnings of too few bands and of their order are expected. The energy is minimised until a step gains under 3 meV, or for at most 16 steps (twice, if those still gain over 30), in PBEsol from the ground state's orbitals, and then in each other functional from the last one's. That aims at the state which grows out of the ground state, though where the hole pulls an empty level down, electrons can drift into it. Charges are Bader's, from critic2, and count the hole's own. They're only a rough guide to a shift, since a hole makes its atom's basin swell, and the border between two atoms of one element moves easily. So a species' gain of Bader electrons overstates what the hole draws from the slab, most of all where its atom is bonded to the surface. A bond here is a distance within about 0.4 Å of the sum of two covalent radii.", "scale": "The calculation gives only differences, so each functional is made to match one measured line of each element, which no shift depends on: Ga 2p3/2 at 1116.4 eV from the Fermi level in gallium (as given by the X-Ray Data Booklet), with HSE06 made to match r²SCAN on GaMe3 gas instead; C 1s at 290.84 eV in CH4 gas (as given by Wang and Chong, 2025); O 1s at 539.9 eV in H2O gas (as given by Ozaki et al., 2016); Ti 2p3/2 at 453.8 eV from the Fermi level in titanium (as given by the X-Ray Data Booklet), with HSE06 made to match r²SCAN on TiCl4 gas instead. ", "known_errors": "Our lab check was on OH, water and small molecules on oxides, half of them on TiO₂. r²SCAN missed 14 measured shifts between two lines of one element in one sample by 0.30 eV on average, or 11% of their mean size (HSE06 by 0.31 eV and PBEsol by 0.29 eV), and by 1.1 at most, and had the right sign in 14 of the 14 of 0.2 eV or more. It missed 4 distances between lines of unlike elements by 0.34 eV on average, or 0.16% (HSE06 by 0.26 eV and PBEsol by 0.53 eV), and by 0.5 at most. That met our own marks. It had no case like this one, with such a species on this sort of substrate, so these values' errors may be larger. The scale of Ga and Ti is set in a metallic crystal, and carries over to other materials less well. On such scales r²SCAN's binding energies of gases were off from measurements by -0.1 to +0.1 eV for Sn, -1.2 to -0.3 eV for Ti, -1.1 to -0.3 eV for Cr, +0.3 to +0.4 eV for Fe and +0.2 to +0.9 eV for Co (at most 0.3%), and no other element was tested. A distance between such a line and another element's has that error too, and shifts between like compounds should be surer. On the molecules by which we chose the PAW files, r²SCAN's shifts differed on average from those of all-electron PySCF, whose whole core relaxes, by 0.04 eV for Ga (2%; 4 molecules; 0.29 eV in the final-state part alone), 0.05 eV for C (1%; 10 molecules; 0.03 eV in the final-state part alone), 0.03 eV for O (2%; 8 molecules; 0.05 eV in the final-state part alone) and 0.09 eV for Ti (3%; 3 molecules; 0.10 eV in the final-state part alone). In tests on a few insulators and semiconductors, a line moved by 0.03 eV on average and 0.16 at most with the holes twice as far apart, at the same coverage (21 holes, in PBEsol); by 0.03 eV on average and 0.10 at most with a thicker slab (9 holes, in PBEsol); by 0.01 eV on average and 0.08 at most with a finer k-mesh (15 holes, in PBEsol); by 0.03 eV on average and 0.13 at most with a cutoff of 600 eV and exact projectors (9 holes, in r²SCAN). Between our thin slabs of one compound, the distance of the substrate's own lines from each other varies by up to about 0.4 eV (0.7 in SrTiO₃). No shift of a surface species from a free molecule was checked against measurements, and such a one also has the error of the face's vacuum level. The lines are for this coverage, and include the field of the species in the other cells. In three PBEsol tests outside metals, a quarter of the coverage moved a line by 0.14 to 0.37 eV, or 14 to 27% of the species' change to the vacuum level. A line also depends on its structure: bonds 0.02 Å shorter moved one molecule's Hf 4f by 0.22 eV.", "substrate": {"about": "Its own lines are of a hole on one atom near the clean slab's middle, which is only 6 Å under its outermost atoms, moved by their initial-state shifts to the mean of that element's atoms there.", "binding_energy_eV": {"Ti 2p3/2": {"r²SCAN": 463.4, "HSE06": 463.7, "PBEsol": 462.98}, "O 1s": {"r²SCAN": 535.58, "HSE06": 535.64, "PBEsol": 535.67}}, "electronic_permittivity_in_the_slab's_middle_in_r²SCAN": 5.4, "change_of_the_vacuum_level_from_the_clean_face's_in_r²SCAN_eV": -0.14}, "lines": [{"line": "Ga 2p3/2", "atom": "Ga1", "which_is": "Ga in GaEt3, bonded to 3 C, and to O of the surface", "atoms_like_it_with_itself": 1, "bond_lengths_ang": {"C": [1.98, 1.98, 2.01], "surface O": [2.14]}, "height_over_the_clean_face's_outermost_heavy_atom_ang": 2.0, "binding_energy_eV": {"r²SCAN": 1121.26, "HSE06": 1121.27, "PBEsol": 1121.14}, "shifts": [{"from": "free GaEt3's Ga bonded to 3 C", "eV": {"r²SCAN": -1.51, "HSE06": -1.5, "PBEsol": -1.53}, "initial-state_part_in_r²SCAN_eV": -0.23, "final-state_part_in_r²SCAN_eV": -1.28}], "in_r²SCAN": {"bader_charge_without_and_with_the_hole_e": [1.31, 1.58], "species'_gain_of_bader_electrons_with_the_hole": 0.18, "correction_for_the_hole's_images_already_included_eV": 3.58}}, {"line": "C 1s", "atom": "C2", "which_is": "C in GaEt3, bonded to 2 H, C and Ga", "atoms_like_it_with_itself": 3, "bond_lengths_ang": {"H": [1.09, 1.09], "C": [1.53], "Ga": [1.98]}, "height_over_the_clean_face's_outermost_heavy_atom_ang": 2.5, "binding_energy_eV": {"r²SCAN": 288.46, "HSE06": 288.49, "PBEsol": 288.55}, "shifts": [{"from": "free GaEt3's C bonded to 2 H, C and Ga", "eV": {"r²SCAN": -1.03, "HSE06": -1.02, "PBEsol": -1.06}, "initial-state_part_in_r²SCAN_eV": 0.11, "final-state_part_in_r²SCAN_eV": -1.14}], "in_r²SCAN": {"bader_charge_without_and_with_the_hole_e": [-0.32, -1.19], "species'_gain_of_bader_electrons_with_the_hole": 0.13, "range_of_the_like_atoms'_initial-state_shifts_from_this_one_eV": [-0.05, 0.34], "correction_for_the_hole's_images_already_included_eV": 3.66}}, {"line": "C 1s", "atom": "C3", "which_is": "C in GaEt3, bonded to 3 H and C", "atoms_like_it_with_itself": 3, "bond_lengths_ang": {"H": [1.09, 1.09, 1.1], "C": [1.53]}, "height_over_the_clean_face's_outermost_heavy_atom_ang": 2.0, "binding_energy_eV": {"r²SCAN": 289.53, "HSE06": 289.56, "PBEsol": 289.49}, "shifts": [{"from": "free GaEt3's C bonded to 3 H and C", "eV": {"r²SCAN": -0.8, "HSE06": -0.77, "PBEsol": -0.85}, "initial-state_part_in_r²SCAN_eV": 0.58, "final-state_part_in_r²SCAN_eV": -1.38}], "in_r²SCAN": {"bader_charge_without_and_with_the_hole_e": [-0.01, -1.11], "species'_gain_of_bader_electrons_with_the_hole": 0.11, "range_of_the_like_atoms'_initial-state_shifts_from_this_one_eV": [-0.28, 0.1], "correction_for_the_hole's_images_already_included_eV": 3.58}}, {"line": "O 1s", "atom": "O4", "which_is": "surface O bonded to 2 Ti, and to Ga of the species", "atoms_like_it_with_itself": 1, "bond_lengths_ang": {"Ti": [1.87, 1.91], "species Ga": [2.14]}, "height_over_the_clean_face's_outermost_heavy_atom_ang": 0.0, "binding_energy_eV": {"r²SCAN": 535.71, "HSE06": 535.75, "PBEsol": 535.8}, "shifts": [{"from": "the substrate's own line", "eV": {"r²SCAN": 0.13, "HSE06": 0.11, "PBEsol": 0.13}, "initial-state_part_in_r²SCAN_eV": 0.02, "final-state_part_in_r²SCAN_eV": 0.11}], "in_r²SCAN": {"bader_charge_without_and_with_the_hole_e": [-1.14, -0.74], "correction_for_the_hole's_images_already_included_eV": 3.27}}], "agreement_of_the_functionals": {"shifts_whose_sign_they_agree_on": 4, "shifts_whose_sign_they_disagree_on": 0, "their_mean_span": "0.04 eV, or 5% of the shifts' mean size"}, "clean_face's_top_atoms'_binding_energies_in_r²SCAN_eV": ["O bonded to 2 Ti, 0.0 Å deep: 535.58", "O bonded to 3 Ti, 0.6 Å deep: 535.92", "O bonded to 3 Ti, 1.4 Å deep: 535.66", "O bonded to 3 Ti, 2.4 Å deep: 536.18"], "structure": {"about": "In Å, with z along the outward normal. The atoms with lines are numbered, and the rest of the species and the slab's nearest atoms follow.", "cell_ang": [[11.325, 0.0, 0.0], [0.0, 10.247, 0.0], [0.0, 0.0, 27.0]], "atoms": ["Ga1 0.00 0.00 0.00", "C2 -0.84 -1.74 0.44", "C3 2.43 1.67 -0.04", "O4 0.43 -0.55 -2.02", "C -2.34 1.76 0.71", "C -1.23 1.56 -0.32", "H -3.00 2.59 0.46", "H -2.96 0.86 0.79", "H -1.94 1.96 1.70", "H -0.63 2.47 -0.43", "H -1.68 1.26 -1.27", "C 0.08 -2.94 0.24", "H 0.85 -2.99 1.01", "H -0.45 -3.90 0.23", "H 0.66 -2.91 -0.70", "H -1.75 -1.83 -0.17", "H -1.18 -1.72 1.48", "C 1.80 0.47 0.67", "H 2.64 1.37 -1.07", "H 1.78 2.55 -0.03", "H 3.39 1.98 0.38", "H 1.70 0.69 1.74", "H 2.48 -0.39 0.60", "Ti 0.45 -2.20 -2.89", "Ti 0.45 0.62 -3.53", "Ti -1.45 2.92 -2.81", "O -1.43 0.99 -3.54", "Ti 2.35 2.92 -2.86", "O 2.34 0.97 -3.50", "O -3.33 2.41 -2.70", "O 0.47 -1.26 -4.40", "O 4.24 2.42 -2.71", "O 0.46 2.42 -2.73", "O -3.30 -0.58 -2.07", "O 2.35 -2.69 -2.70", "O 4.22 -0.58 -2.06", "O -1.44 -2.68 -2.72", "O -1.44 4.55 -2.00", "Ti -3.32 0.59 -3.50", "O 2.34 4.54 -2.01", "O 0.45 -4.14 -3.42", "Ti 4.23 0.58 -3.48", "Ti -3.32 -2.19 -2.92"]}, "run_times": ["the ground state of a slab in VASP, in PBEsol and then r²SCAN and then HSE06, with its answer to a field (166 atoms): 6,055 s on 16 vCPUs (Intel Xeon).", "a core hole of a slab in VASP, in PBEsol and then r²SCAN and then HSE06, 4 runs (166 atoms): 2,810 to 3,887 s each on 16 vCPUs (AMD EPYC)."]}